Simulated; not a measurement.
{"fragment": "cyclo[CH2CH2CH2CHCH]", "formula": "C5H8", "face": "NiSi(111)", "about": "Part of a network of reactions for the thermal atomic layer deposition of NiSi on itself. The slab was cut from the crystal at rev-vdW-DF2's lattice (a = 5.156, b = 3.364, c = 5.600 Å), and is 8.2 Å thick, with its lowest 57% of atoms held and Ni and Si outermost. In rev-vdW-DF2 it had the lowest surface energy, by only 1 to 3%, of 39 endings of 9 low-index faces that aren't polar, each in its smallest cell, at chemical potentials midway between those of the film's equilibria with its two neighbouring solids. In rev-vdW-DF2's tests of this slab with Cl, CO and an adatom, a finer k-mesh than the energies' moved an energy of adsorption by up to 0.01 eV (0.8%), a wider cell (where the site was the same) by 0.009 eV (0.7%), and more held layers by 0.03 eV (2.3%), where the percentages are of those energies' mean size.", "method": "Plane-wave PAW DFT. rev-vdW-DF2 made the structures and vibrations, from starts that learned potentials proposed, and r²SCAN+rVV10, optB88-vdW and RPBE are single points on those structures. optB88-vdW is close kin to rev-vdW-DF2, so their agreement shows little, and RPBE has no dispersion, so it binds large fragments too weakly. A star marks what is adsorbed. Each fragment is alone in its cell on a clean face, where a film that grows is crowded and rough. Energies are electronic, with no zero-point energy unless they say so. The slab is Ni42Si48, with its lowest 51 atoms held, in a cell of 1.16 nm² by 25 Å, with a dipole correction. Its k-mesh is 2×2 shifted for structures and 3×3 shifted for energies, which are extrapolated from a Gaussian smearing of 0.2 eV. Each energy had a search for lower electronic states. rev-vdW-DF2's also tested for a magnet, and the other methods have spin only where it found one. Free molecules and solids were relaxed in rev-vdW-DF2 too, in cells and meshes of their own, and each method has one cutoff for them and the slab. Atoms count as bonded within 1.22 times the sum of their covalent radii plus 0.1 Å, and hollows of different stacking aren't told apart. Wavenumbers are with the slab held still, so by the reduced mass the stretch of a bond to one of its atoms is too low, by up to about half where that atom is much the lighter.", "search": "The learned potential PET-MAD relaxed 112 starts, which were made by docking it at random sites. It then tried 96 changes to the lowest. Another learned potential relaxed 144 more starts. DFT relaxed 5 of the proposed structures.", "known_errors": ["Against 9 binding energies of H, O and small molecules on Ru, Rh and Ir, derived from measurements, the mean absolute error was 0.33 eV (29% of the mean size) in rev-vdW-DF2, 0.49 (43%) in r²SCAN+rVV10, 0.33 (29%) in optB88-vdW and 0.29 (25%) in RPBE. In rev-vdW-DF2, all of them were too strong. RPBE's error is mostly that of NH₃ and two alkanes, which it binds too weakly or not at all. In rev-vdW-DF2, 7 differences between them of over 0.2 eV (0.61 on average) were 25% off, and 100% had the right sign. So rev-vdW-DF2 missed our pass mark (0.2 eV and 25%, with differences under 50% off and 85% right in sign). Trends between faces are barely tested. No measured case had a halogen, a precursor or a large ligand, or was on Mo or a compound.", "A random 75 early fragments were searched again, about three times as hard and from another seed. In rev-vdW-DF2 that found a state over 0.1 eV lower (3% of a mean formation energy) in 6 of them, by at most 0.8 eV. The larger ones among them had had about 50 to 65 starts on PET-MAD, where later ones have 112."], "adsorption_energy_eV": {"reaction": "cyclo[CH2CH2CH2CHCH](g) → cyclo[CH2CH2CH2CHCH]*", "rev-vdW-DF2": -1.73, "r²SCAN+rVV10": -1.97, "optB88-vdW": -1.75, "RPBE": -0.74, "range": "1.23 eV, 79% of their mean size (0.24 eV without RPBE)", "signs": "agree"}, "formation_energy_eV": {"reaction": "5 CH4(g) → cyclo[CH2CH2CH2CHCH]* + 6 H2(g)", "rev-vdW-DF2": 3.08, "r²SCAN+rVV10": 3.46, "optB88-vdW": 3.05, "RPBE": 4.63, "range": "1.58 eV, 44% of their mean size (0.41 eV without RPBE)", "signs": "agree"}, "desorption": {"about": "Whole, by detailed balance with an ideal gas, assuming that every collision sticks with no barrier, on 15 sites a nm². It may react sooner. The adsorbate's atoms vibrate harmonically on a rigid slab, with imaginary modes and those under 50 cm⁻¹ raised to that, which understates the entropy of what is loosely bound.", "°C": [200, 300, 400], "rev-vdW-DF2_zero_point_change_on_adsorbing_eV": 0.05, "free_energy_of_adsorption_at_10_Pa_eV": {"rev-vdW-DF2": [-0.32, -0.04, 0.24], "r²SCAN+rVV10": [-0.56, -0.27, 0.01], "optB88-vdW": [-0.35, -0.06, 0.22], "RPBE": [0.66, 0.95, 1.23]}, "log10_rate_constant_per_s": {"rev-vdW-DF2": [0.5, 3.6, 5.7], "r²SCAN+rVV10": [-2.0, 1.5, 4.0], "optB88-vdW": [0.3, 3.4, 5.5], "RPBE": [11.1, 12.3, 13.1], "range": [13.1, 10.8, 9.1], "range_without_RPBE": [2.5, 2.1, 1.7]}}, "in_rev-vdW-DF2": {"bonded": "C to 1 Si (×2)", "bonds_to_the_slab_Å": {"C1–Si(s)": [1.97], "C3–Si(s)": [1.92]}, "own_bonds_Å": {"C1–C3": 1.56, "C3–C5": 1.54, "C5–C8": 1.53, "C1–C11": 1.55, "C8–C11": 1.53}, "bader_charge_e": -1.15, "bader_charges_e": {"C1": -0.59, "C3": -0.63, "C5": 0.04, "C8": 0.05, "C11": 0.03}, "work_function_eV": {"clean": 4.92, "with_it": 4.45}, "largest_move_of_a_slab_atom_Å": 0.38, "wavenumbers_cm-1": "64 70 150 201 260 265 396 513 578 689 827 846 872 897 916 968 999 1012 1043 1069 1143 1175 1189 1230 1247 1274 1279 1283 1421 1431 1443 2892 2903 2907 2921 2933 2984 2987 2990", "poses_and_their_eV_above_it_on_the_structures_mesh": [["C to 1 Si (×2)", 0.0], ["C to 1 Si (×2)", 0.03]], "structure_Å": "C1 0.00 0.00 1.75; H2 -0.06 -1.05 2.09; C3 1.49 0.47 1.80; H4 2.08 -0.27 2.36; C5 1.47 1.78 2.62; H6 1.22 2.64 1.97; H7 2.44 2.00 3.09; C8 0.32 1.56 3.61; H9 0.64 0.85 4.40; H10 -0.02 2.48 4.10; C11 -0.77 0.92 2.73; H12 -1.30 1.72 2.18; H13 -1.53 0.37 3.30; Si(s) -0.80 -0.10 -0.04; Si(s) 2.28 0.56 0.05"}, "run_times": ["a search for a fragment's poses with the learned potential PET-MAD (103 atoms): 805 s on 16 vCPUs (AMD EPYC).", "relaxations with a learned potential, and not DFT (103 atoms): 26 s on one shared H100.", "rev-vdW-DF2 relaxation of a slab, 6 runs (90 to 103 atoms): 40 to 413 s each on 16 vCPUs (AMD EPYC, Intel Xeon).", "rev-vdW-DF2 single point on a slab, with a search for lower electronic states, 3 runs (90 to 103 atoms): 27 to 340 s each on 16 vCPUs (AMD EPYC).", "r²SCAN+rVV10 single point on a slab, with a search for lower electronic states, 2 runs (90 to 103 atoms): 126 to 234 s each on 16 vCPUs (AMD EPYC).", "optB88-vdW single point on a slab, with a search for lower electronic states, 2 runs (90 to 103 atoms): 44 to 100 s each on 16 vCPUs (AMD EPYC).", "RPBE single point on a slab, with a search for lower electronic states, 2 runs (90 to 103 atoms): 29 to 54 s each on 16 vCPUs (AMD EPYC).", "rev-vdW-DF2 force constants of an adsorbate by finite differences in the DFT code, 3 runs (103 atoms): 484 to 737 s each on 16 vCPUs (AMD EPYC)."]}